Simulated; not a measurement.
{"formula": "CuP2O6", "space_group": "C2/c", "property": "relaxed structure and formation energy", "method": {"name": "r²SCAN+U (U = 3 eV on Cu)", "program": "dft", "known_error": "On oxides, oxysalts and halides of mono- and divalent Cu in our tests, each left out of the fit of its elements' energies, it missed measured formation enthalpies by 0.02 eV per atom on average. Its competing phases and elements may have used any of our builds. Put on one zero, their energies agreed within 0.13 meV per atom in nine of ten, but about one magnetic run in fifty ended in another state."}, "notes": ["A learned potential took the relaxation's first steps, and DFT finished it. No distortion of lower symmetry was looked for, except any that an order of spins or orbitals brings, so the crystal may be unstable against one.", "The hull is built from a list of measured and predicted phases of these elements, in the same method. Most of those were relaxed by a learned potential and then loosely by DFT, which in a few left the potential's cell as it was.", "The energies of the metals with a U, and of O₂, F₂ and Cl₂, each have a shift that is fitted to measured formation enthalpies.", "A label such as O1 counts that element's sites, in the structure's order.", "A crystal with this formula and space group has been made, but this one began from another, predicted structure, and needn't have the same arrangement of atoms.", "The formation energy is relative to Cu's fitted energy, black P (measured enthalpies usually start from red P or else from white P, which lies higher) and O₂'s fitted energy.", "In our tests on ten oxides and oxychlorides of divalent Cu, the gap in r²SCAN with a U missed measured ones by 0.4 eV on average, and was from 1.0 too narrow to 0.4 too wide.", "r²SCAN+U can choose the wrong magnetic order, or give one to a crystal that really has none."], "caution": "Some of these results are doubtful; see the notes after them.", "values": {"formation_energy_eV_per_atom": -2.046, "energy_above_hull_meV_per_atom": 35, "band_gap_eV": 2.99, "gap_is_direct": true, "least_direct_gap_eV": 2.99, "density_g_per_cm3": 2.84, "volume_Å3_per_atom": 14.38, "magnetic_order": "antiferromagnetic", "kind_of_order_is_decided_in_this_method": true, "net_moment_μB_per_formula_unit": 0.0, "dimensions_of_bonding": 3, "is_polar": false, "nearest_neighbours_Å": {"P–O": 1.49, "Cu–O": 1.91}, "neighbours": {"Cu": "4 O at 1.91 Å [CuO₄, with angles of 90, 94, 97 and 150°]", "P": "4 O (2 at 1.49, 1 at 1.59 and 1 at 1.61 Å)", "O1": "1 P at 1.49 Å and 1 Cu at 1.91 Å (P–O–Cu 143°)", "O2": "1 P at 1.49 Å and 1 Cu at 1.91 Å (P–O–Cu 138°)", "O3": "2 P at 1.59 and 1.61 Å (132° apart)"}, "lowest_mixture_of_other_formulas": [{"formula": "CuP4O11", "space_group": "P-1", "share_of_atoms": 0.593, "formation_energy_eV_per_atom": -2.146, "structure_is_from": "the Materials Project"}, {"formula": "Cu2P2O7", "space_group": "C2/c", "share_of_atoms": 0.407, "formation_energy_eV_per_atom": -1.918, "structure_is_from": "the Materials Project"}], "energy_above_that_mixture_meV_per_atom": 7}, "structure": {"cell": {"a": 10.629, "b": 11.348, "c": 4.659, "beta": 112.87}, "sites": [["Cu", "4e", 0, 0.2084, 0.25], ["P", "8f", 0.213, 0.4224, 0.5229], ["O", "8f", 0.1247, 0.3204, 0.5209], ["O", "8f", 0.1364, 0.0897, 0.3183], ["O", "8f", 0.168, 0.4658, 0.1719]], "relaxed_in": "r²SCAN+U (U = 3 eV on Cu)", "before_relaxation": {"source": "a calculated one from the Alexandria database", "space_group": "C2/c", "cell": {"a": 10.904, "b": 11.501, "c": 4.696, "beta": 113.83}, "sites": [["Cu", "4e", 0, 0.212, 0.25], ["P", "8f", 0.2185, 0.4221, 0.5214], ["O", "8f", 0.128, 0.3228, 0.5134], ["O", "8f", 0.1327, 0.0924, 0.3089], ["O", "8f", 0.1761, 0.4654, 0.1689]]}}, "notes_on_the_results": {"notes": ["The lowest orders that were compared lie within 1 meV per magnetic atom of each other, so in this method the crystal would order only below about 10 K, if at all, unless other pairs of spins couple more strongly.", "Through its 4 O, Cu shares corners with 4 P. Through its 4 O, P shares corners with 2 Cu and 2 P (P–O–P 132°).", "The crystal lies 35 meV per atom above another structure of this formula, a measured one (COD 1007060) in space group C2/c too but with its atoms arranged differently. That structure has a formation energy of −2.081 eV per atom and 11.9 Å³ per atom, and is listed with 36 atoms in its primitive cell. On its own mesh of k-points, that structure's gap is 2.9 eV in r²SCAN+U (a full calculation may find another magnetic order, and a gap that differs by about 1 eV).", "Occupations of the d shells' natural orbitals, out of 1 for each spin, with U = 3 eV on Cu: Cu, majority 0.99 × 5 and minority 1.00, 0.99 × 3, 0.26.", "The electrons with a U may settle in several states, and this is the lowest that a search found in this cell.", "The band gap is direct, at the zone-boundary point k = (0, 1, 0). The valence bands are as high at the zone-boundary point k = (0, 0, 0.5), to within 0.01 eV. Here k is in the reciprocal axes of the conventional cell."]}, "run_times": {"relaxation_and_ground_state": ["The learned potential PET-MAD, first guess at the structure, which DFT may not use (18 atoms): 16 s on 4 vCPUs (AMD EPYC).", "r²SCAN+U single point, 10 runs (18 atoms): from 8 s (36 k-points, light settings) to 21 s (36 k-points, spin-polarised, light settings) on 4 vCPUs (AMD EPYC), summing to 2.6 min.", "r²SCAN+U single point, 9 runs (spin-polarised): from 8 s (36 atoms, 20 k-points, light settings) to 26 s (18 atoms, 144 k-points) on 16 vCPUs (AMD EPYC), summing to 1.9 min.", "r²SCAN+U search for the lowest filling of the orbitals, 2 runs (18 atoms, 18 k-points, spin-polarised, light settings): 27 to 57 s each on 4 vCPUs (AMD EPYC).", "r²SCAN+U relaxation (18 atoms, 36 k-points, spin-polarised, 8 steps): 15 s on 16 vCPUs (AMD EPYC).", "r²SCAN+U single point with band energies, 2 runs (18 atoms, 144 k-points, spin-polarised): 38 s (bands at 21 k-points) and 40 s (bands at 96 k-points) on 16 vCPUs (AMD EPYC).", "Together these used 72 vCPU-minutes."]}}